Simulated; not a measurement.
{"title": "Electromigration barriers: the Ru adatom on Ru2Si(010)", "crystal": {"formula": "Ru2Si", "structure": "space group Pnma", "space group": "Pnma (62)", "r²SCAN conventional cell's edges in Å, and its angles": [5.265, 4.005, 7.392, 90.0, 90.0, 90.0]}, "face": "An ideal cut, bare and relaxed, with no search for a reconstruction or segregation. It has Ru and Si outermost. Of the 5 densest lattice planes that were compared, this has the lowest r²SCAN surface energy, as the mean of a cut's two sides.", "method": "Plane-wave PAW DFT, in a periodic slab of 120 atoms, 8.0 Å thick, with its lowest layers held, about 15 Å of vacuum and a dipole correction, at the perfect crystal's lattice at 0 K, with no spin–orbit coupling or zero-point energy. The learned potential PET-MAD proposed the starting structures, and gives none of the values. Structures and vibrations are r²SCAN's, without spin, with 0.25 eV of Gaussian smearing and k-points about 0.24 Å⁻¹ apart. Energies are single points on an interpolated mesh that is twice as fine, extrapolated from 0.15 eV of smearing to none, each with a search for lower electronic and magnetic states at 0.24 Å⁻¹. PBEsol and RPBE take those structures, scaled to their own volumes of the crystal. The smooth cutoff's middle is 450 eV in r²SCAN and 360 eV in the others. The vibrations of form 2, form 3, the saddle of hop 2, the saddle of hop 5 and the saddle of hop 7 were run separately, in 70 minutes on an H100, and aren't among its listed runs.", "lab_check": "This method missed its lab check. The main method differed from 11 measured barriers of a metal's own adatom, on faces of Al, Cu, Ir, Rh and W, by 22% on average (9 too high), and gave no value for 1 more. Our limit for passing is 20%. Vacancies, formation energies and compounds' faces are unchecked.", "our_tests": "In r²SCAN, on pure metals, larger slabs moved 47 defects' easiest barriers on average by 5% of their mean size (0.29 eV at most, and 8 by over 10%), their formation energies by 10% (0.22 eV, and 22), and 39 activation energies by 4% (0.28 eV, and 7). Denser k-points moved barriers and activation energies by under 1% on average, and δD's prefactor by up to twofold. Compounds' faces weren't tested so. A search can miss a lower form or route. ", "about": "As this defect travels it carries 1 Ru atom with it. A migration barrier is the highest saddle of the lowest route found on which the defect advances without end, over the lowest form that has the same atoms, which needn't lie on that route. How much it carries depends on its number too, so the activation energy adds its formation energy, with atoms taken from or given to the bulk. That is an effective energy at 300 °C, with the chemical potentials that the bulk's single defects set at the exact composition. δD is its number per area in equilibrium, with its vibrations' entropy, times its diffusion coefficient and an atom's volume, on a terrace with no steps or thermal expansion. Neither δD nor the activation energy is given where it forms for under 0.15 eV in this slab, since a face with so cheap a defect wouldn't stay as it was cut. Rates are from classical harmonic transition-state theory, with the forms in equilibrium with each other, and are poor for barriers under about 0.15 eV. All methods use r²SCAN's vibrations of all the free atoms, in which any mode under 0.8 THz counts as that, but for a saddle's unstable one. Diffusion is that of a walk on the listed hops. A hop with no prefactor of its own takes that of r²SCAN's limiting one, and a form with no vibrations of its own takes the entropy of r²SCAN's lowest. The walk's count of parallel paths can be threefold off. The temperatures stand for a working chip, an accelerated test and the hottest step in making its wiring, at zero pressure. The current's force isn't calculated here. Lengths are in Å, volumes in Å³, charges in e and moments in μB. Bader charges are rough, and are left out where the program found their basins unstable. In r²SCAN the Ru adatom on (010) rests at 0 K as Ru on Si's site and Si adatom, which is 0.08 eV lower, and its barrier counts from there.", "search": {"about": "The potential tried the extra atom's hops, alone and in exchange with a neighbour. The defect could have at most two further misplaced atoms or empty sites, within about 5 Å, and no deeper than 1.6 Å. It sought no saddle over 7 eV. r²SCAN screened the likely hops by single points, and refined the lowest routes by climbing-image elastic bands.", "on the potential": {"forms": 11, "elastic bands": 139}, "in r²SCAN": {"single points": 27, "relaxations": 8, "elastic bands": 8}}, "supercell": [[10.5297, -7.3918, 0.0], [10.5297, 7.3918, 0.0], [0.0, 0.0, 23.0]], "top layers of the clean face, in r²SCAN": {"Si": {"mean Bader charge": 0.48}, "Ru": {"mean Bader charge": -0.35}}, "forms, with energies over each method's lowest": [{"form": 1, "energy, eV": {"r²SCAN": 0.0, "PBEsol": 0.0, "RPBE": 0.0}, "in r²SCAN": {"parts": [{"part": "Ru on Si's site", "site's depth under the top": 0.0, "neighbours": {"Si": "1 at 2.31", "Ru": "1 at 2.42, 1 at 2.54, 1 at 2.60, 1 at 2.67, 1 at 2.71, 1 at 2.78, 1 at 2.93"}, "Bader charge": -0.2}, {"part": "Si adatom", "height over the top": 1.19, "straight beneath": "Ru, 7.2 down", "neighbours": {"Ru": "1 at 2.29, 1 at 2.31, 1 at 2.42, 1 at 2.44"}, "Bader charge": 0.57}], "the parts' distances from each other, from an antisite's lattice site": [2.09], "structure": {"elements, in order": "Si16Ru32Si24Ru49", "positions": [[11.5848, -4.4181, 6.5], [3.6875, 0.7222, 6.5], [14.7395, -2.9737, 8.5027], [12.1071, -0.7222, 8.5027], [6.3199, 2.9737, 6.5], [8.9523, 0.7222, 6.5], [9.4747, 4.4181, 8.5027], [17.372, -0.7222, 8.5027], [11.5848, 2.9737, 6.5], [14.2172, 0.7222, 6.5], [14.7395, 4.4181, 8.5027], [1.5774, -0.7222, 8.5027], [6.3199, -4.4181, 6.5], [19.4821, 0.7222, 6.5], [9.4747, -2.9737, 8.5027], [6.8422, -0.7222, 8.5027], [10.6034, -2.1263, 6.5], [13.2358, -1.5696, 6.5], [14.0409, -4.179, 6.5], [0.8787, 0.4831, 6.5], [5.1912, 2.1263, 8.5027], [2.5587, 1.5696, 8.5027], [12.2834, -3.2127, 8.5027], [14.9158, -0.4831, 8.5027], [15.8683, -2.1263, 6.5], [18.5007, -1.5696, 6.5], [8.776, 3.2127, 6.5], [6.1436, 0.4831, 6.5], [10.456, 2.1263, 8.5027], [7.8236, 1.5696, 8.5027], [7.0185, 4.179, 8.5027], [20.1807, -0.4831, 8.5027], [10.6034, 5.2655, 6.5], [2.7061, -1.5696, 6.5], [14.0409, 3.2127, 6.5], [11.4085, 0.4831, 6.5], [15.7209, 2.1263, 8.5027], [13.0885, 1.5696, 8.5027], [12.2834, 4.179, 8.5027], [4.3861, -0.4831, 8.5027], [5.3385, -2.1263, 6.5], [7.971, -1.5696, 6.5], [8.776, -4.179, 6.5], [16.6733, 0.4831, 6.5], [10.456, -5.2655, 8.5027], [18.3533, 1.5696, 8.5027], [7.0185, -3.2127, 8.5027], [9.651, -0.4831, 8.5027], [11.5925, -4.4031, 10.4849], [3.676, 0.6803, 10.5362], [14.6923, -2.9422, 12.4281], [12.0755, -0.6093, 12.4971], [11.598, -4.3772, 14.5269], [4.5888, -0.8242, 15.7075], [6.2865, 2.9821, 10.5142], [8.9403, 0.7046, 10.507], [9.4157, 4.342, 12.5238], [17.3601, -0.7065, 12.4835], [6.2933, 2.9361, 14.5636], [8.9231, 0.5649, 14.5246], [11.5766, 2.9807, 10.5059], [14.2154, 0.7187, 10.5049], [14.5453, 4.3992, 12.5016], [1.5696, -0.6418, 12.5234], [11.4272, 3.0979, 14.5633], [14.2431, 0.7309, 14.5194], [6.3004, -4.3948, 10.513], [19.4803, 0.7058, 10.5008], [9.5701, -3.05, 12.508], [6.7588, -0.7635, 12.4781], [6.5989, -4.525, 14.5071], [19.4364, 0.5462, 14.5365], [10.6039, -2.12, 10.4824], [13.2384, -1.5584, 10.5149], [14.0538, -4.2136, 10.5003], [0.8785, 0.4827, 10.487], [5.1251, 2.0649, 12.6435], [2.5346, 1.6272, 12.4905], [12.2475, -3.1527, 12.5047], [14.9401, -0.4403, 12.5195], [10.6527, -2.09, 14.4158], [13.2251, -1.431, 14.3767], [0.8224, 0.5751, 14.4795], [15.8791, -2.1108, 10.5063], [18.4951, -1.5771, 10.5062], [8.7434, 3.1953, 10.4877], [6.1086, 0.5155, 10.5114], [10.4262, 2.0922, 12.4575], [7.8065, 1.5366, 12.4688], [6.9845, 4.1208, 12.5347], [20.1875, -0.5285, 12.507], [15.8771, -2.1428, 14.3771], [18.4713, -1.6592, 14.394], [8.8289, 3.0445, 14.5184], [6.3389, 0.4013, 14.529], [10.5883, 5.2528, 10.5055], [2.698, -1.5723, 10.5402], [14.0244, 3.1888, 10.4924], [11.3908, 0.501, 10.4741], [15.7339, 2.2017, 12.5815], [13.0762, 1.6201, 12.4793], [12.1903, 4.1976, 12.5393], [4.319, -0.4616, 12.6287], [10.5414, 5.3081, 14.4261], [2.6227, -1.5173, 14.4776], [13.841, 3.078, 14.5496], [11.3903, 0.657, 14.517], [5.3302, -2.1347, 10.5692], [7.9726, -1.5726, 10.4956], [8.7742, -4.2035, 10.4858], [16.6648, 0.5339, 10.5095], [10.4742, -5.2983, 12.4328], [18.3713, 1.5556, 12.4939], [7.182, -3.2249, 12.4972], [9.6703, -0.5183, 12.5151], [5.3153, -2.5321, 14.3654], [8.0462, -1.7006, 14.3613], [9.0367, -4.3653, 14.5251], [16.764, 0.4724, 14.5038], [14.2413, -6.3525, 14.6616], [14.0391, -3.9469, 14.4827]]}}}, {"form": 2, "energy, eV": {"r²SCAN": 0.02, "PBEsol": 0.1, "RPBE": 0.03}, "in r²SCAN": {"parts": [{"part": "Ru on Si's site", "site's depth under the top": 0.0, "moment": 0.41}, {"part": "Si adatom", "height over the top": 0.78, "straight beneath": "no atom", "neighbours": {"Ru": "1 at 2.26, 1 at 2.31, 1 at 2.39, 1 at 2.70, 1 at 2.72"}}], "the parts' distances from each other, from an antisite's lattice site": [2.26], "other atoms far off any site, with that distance": [["Ru", 0.87]], "its vibrations' entropy over form 1's, in k": 0.8, "its share of these defects at 300 °C": 0.53}}, {"form": 3, "energy, eV": {"r²SCAN": 0.08, "PBEsol": 0.24, "RPBE": 0.07}, "in r²SCAN": {"parts": [{"part": "Ru adatom", "height over the top": 1.42, "straight beneath": "Ru, 3.4 down", "neighbours": {"Si": "2 at 2.36", "Ru": "2 at 2.43"}, "moment": 0.94}], "its vibrations' entropy over form 1's, in k": 0.7, "its share of these defects at 300 °C": 0.14}}, {"form": 4, "energy, eV": {"r²SCAN": 0.24, "PBEsol": 0.46, "RPBE": 0.25}, "in r²SCAN": {"parts": [{"part": "Ru adatom", "height over the top": 0.78, "straight beneath": "no atom", "neighbours": {"Ru": "1 at 2.30, 1 at 2.36, 1 at 2.72, 1 at 2.85", "Si": "1 at 2.30"}}], "other atoms far off any site, with that distance": [["Ru", 0.68]]}}, {"form": 5, "energy, eV": {"r²SCAN": 0.3, "PBEsol": 0.29, "RPBE": 0.3}, "in r²SCAN": {"parts": [{"part": "Ru on Si's site", "site's depth under the top": 0.0}, {"part": "Si adatom", "height over the top": 1.04, "straight beneath": "Ru, 2.9 down", "neighbours": {"Ru": "1 at 2.26, 1 at 2.27, 1 at 2.46, 1 at 2.89", "Si": "1 at 2.50"}}], "the parts' distances from each other, from an antisite's lattice site": [1.74], "other atoms far off any site, with that distance": [["Ru", 0.69], ["Ru", 0.65]]}}, {"form": 6, "energy, eV": {"r²SCAN": 0.72, "PBEsol": 0.84, "RPBE": 0.62}, "in r²SCAN": {"parts": [{"part": "Ru adatom", "height over the top": 1.39, "straight beneath": "no atom", "neighbours": {"Ru": "1 at 2.28, 1 at 2.33", "Si": "1 at 2.34"}}]}}], "hops, with energies likewise": [{"hop": 1, "from form": 2, "to form": 3, "moves": ["Si goes 2.14 Å, from off the sites to Si's site", "Ru goes 2.11 Å, from Si's site to off the sites"], "saddle, eV": {"r²SCAN": 0.37, "PBEsol": 0.49, "RPBE": 0.35}}, {"hop": 2, "from form": 4, "to form": 2, "moves": ["Si goes 1.94 Å, from Si's site to off the sites", "Ru goes 1.75 Å, from Ru's site to Si's site", "Ru goes 1.53 Å, from off the sites to Ru's site"], "saddle, eV": {"r²SCAN": 0.52, "PBEsol": 0.67, "RPBE": 0.53}, "r²SCAN Vineyard prefactor from form 1, THz": 5.0}, {"hop": 3, "from form": 3, "to form": 4, "moves": ["Ru goes 1.71 Å, from off the sites to Ru's site", "Ru goes 1.59 Å, from Ru's site to off the sites"], "saddle, eV": {"r²SCAN": 0.61, "PBEsol": 0.76, "RPBE": 0.56}, "r²SCAN Vineyard prefactor from form 1, THz": 4.6}, {"hop": 4, "from form": 3, "to form": 6, "moves": ["Ru goes 2.02 Å"], "saddle, eV": {"r²SCAN": 0.68, "PBEsol": 1.0, "RPBE": 0.71}}, {"hop": 5, "from form": 5, "to form": 3, "moves": ["Ru goes 1.88 Å, from Ru's site to off the sites", "Ru goes 1.78 Å, from Si's site to Ru's site", "Si goes 1.72 Å, from off the sites to Si's site"], "saddle, eV": {"r²SCAN": 0.86, "PBEsol": 0.89, "RPBE": 0.75}, "r²SCAN Vineyard prefactor from form 1, THz": 22.0}, {"hop": 6, "from form": 4, "to form": 5, "moves": ["Ru goes 1.96 Å, from Ru's site to Ru's site", "Ru goes 1.9 Å, from off the sites to Ru's site", "Si goes 1.64 Å, from Si's site to off the sites", "Ru goes 1.56 Å, from Ru's site to Si's site"], "saddle, eV": {"r²SCAN": 0.97, "PBEsol": 0.99, "RPBE": 0.89}, "r²SCAN Vineyard prefactor from form 1, THz": 27.0}, {"hop": 7, "from form": 6, "to form": 4, "moves": ["Ru goes 1.79 Å, from off the sites to Ru's site", "Ru goes 1.74 Å, from Ru's site to off the sites"], "saddle, eV": {"r²SCAN": 1.02, "PBEsol": 1.19, "RPBE": 1.01}, "r²SCAN Vineyard prefactor from form 1, THz": 40.0}], "directions": {"along [100]": {"the hops in one period of r²SCAN's route, each in some orientation and sense": [3, 2, 1, 3, 2, 1], "limiting hop": {"r²SCAN": 3, "PBEsol": 3, "RPBE": 3}, "migration barrier, eV": {"r²SCAN": 0.61, "PBEsol": 0.76, "RPBE": 0.56, "spread": "0.20 eV, or 31% of their mean size"}, "each method's limiting saddle over the plain Ru adatom on (010), eV": {"r²SCAN": 0.53, "PBEsol": 0.51, "RPBE": 0.49}, "activation energy, with its formation, eV": {"r²SCAN": 1.95, "PBEsol": 2.06, "RPBE": 1.78, "spread": "0.28 eV, or 14% of their mean size"}, "rates": {"r²SCAN unstable mode, i THz": 1.5, "r²SCAN Vineyard prefactor from form 1, in the fixed cell, THz": 4.6, "log10 of the passages over one such saddle each way, per second, over the number of defects in the lowest form": {"100 °C": {"r²SCAN": 4.4, "PBEsol": 2.4, "RPBE": 5.1, "spread": 2.7}, "300 °C": {"r²SCAN": 7.3, "PBEsol": 6.0, "RPBE": 7.7, "spread": 1.7}, "400 °C": {"r²SCAN": 8.1, "PBEsol": 7.0, "RPBE": 8.5, "spread": 1.5}}}, "log10 of the defect's own diffusion coefficient at 300 °C, in cm²/s": {"r²SCAN": -8.4, "PBEsol": -9.3, "RPBE": -8.0}, "log10 of δD, in cm³/s": {"100 °C": {"r²SCAN": -36.4, "PBEsol": -38.0, "RPBE": -34.3, "spread": 3.7}, "300 °C": {"r²SCAN": -27.3, "PBEsol": -28.3, "RPBE": -26.0, "spread": 2.3}, "400 °C": {"r²SCAN": -24.8, "PBEsol": -25.6, "RPBE": -23.7, "spread": 1.9}}, "limiting saddle, in r²SCAN": {"moving atoms": [{"element": "Ru", "off the straight line": 0.27, "neighbours": {"Si": "1 at 2.29, 1 at 2.33", "Ru": "1 at 2.32, 1 at 2.73"}, "Bader charge": -0.6, "moment": 0.42}, {"element": "Ru", "off the straight line": 0.24, "neighbours": {"Ru": "1 at 2.32, 1 at 2.45, 1 at 2.58, 1 at 2.86", "Si": "1 at 2.37, 1 at 2.55"}, "Bader charge": -0.24, "moment": 0.14}], "structure": {"elements, in order": "Si16Ru32Si24Ru49", "positions": [[11.5848, -4.4181, 6.5], [3.6875, 0.7222, 6.5], [14.7395, -2.9737, 8.5027], [12.1071, -0.7222, 8.5027], [6.3199, 2.9737, 6.5], [8.9523, 0.7222, 6.5], [9.4747, 4.4181, 8.5027], [17.372, -0.7222, 8.5027], [11.5848, 2.9737, 6.5], [14.2172, 0.7222, 6.5], [14.7395, 4.4181, 8.5027], [1.5774, -0.7222, 8.5027], [6.3199, -4.4181, 6.5], [19.4821, 0.7222, 6.5], [9.4747, -2.9737, 8.5027], [6.8422, -0.7222, 8.5027], [10.6034, -2.1263, 6.5], [13.2358, -1.5696, 6.5], [14.0409, -4.179, 6.5], [0.8787, 0.4831, 6.5], [5.1912, 2.1263, 8.5027], [2.5587, 1.5696, 8.5027], [12.2834, -3.2127, 8.5027], [14.9158, -0.4831, 8.5027], [15.8683, -2.1263, 6.5], [18.5007, -1.5696, 6.5], [8.776, 3.2127, 6.5], [6.1436, 0.4831, 6.5], [10.456, 2.1263, 8.5027], [7.8236, 1.5696, 8.5027], [7.0185, 4.179, 8.5027], [20.1807, -0.4831, 8.5027], [10.6034, 5.2655, 6.5], [2.7061, -1.5696, 6.5], [14.0409, 3.2127, 6.5], [11.4085, 0.4831, 6.5], [15.7209, 2.1263, 8.5027], [13.0885, 1.5696, 8.5027], [12.2834, 4.179, 8.5027], [4.3861, -0.4831, 8.5027], [5.3385, -2.1263, 6.5], [7.971, -1.5696, 6.5], [8.776, -4.179, 6.5], [16.6733, 0.4831, 6.5], [10.456, -5.2655, 8.5027], [18.3533, 1.5696, 8.5027], [7.0185, -3.2127, 8.5027], [9.651, -0.4831, 8.5027], [11.543, -4.4177, 10.5371], [3.647, 0.7256, 10.5182], [14.7243, -2.9747, 12.4784], [12.0876, -0.6899, 12.4942], [11.5158, -4.2902, 14.5489], [4.0241, 0.5329, 14.5725], [6.3094, 2.9891, 10.5135], [8.9609, 0.7122, 10.4949], [9.3454, 4.3109, 12.4566], [17.342, -0.6329, 12.5452], [6.1943, 3.1378, 14.5676], [8.9762, 0.6776, 14.5206], [11.561, 2.9937, 10.5174], [14.2079, 0.7233, 10.5046], [14.7514, 4.3994, 12.5081], [1.54, -0.662, 12.5481], [11.8459, 2.8479, 14.5119], [14.1631, 0.6366, 14.5205], [6.3394, -4.403, 10.4929], [19.4691, 0.7001, 10.4898], [9.4859, -3.0687, 12.5227], [6.851, -0.6363, 12.4975], [6.2751, -4.2085, 14.5367], [19.16, 0.7981, 14.5304], [10.6045, -2.1245, 10.5255], [13.2306, -1.5674, 10.515], [13.9966, -4.2238, 10.5183], [0.8839, 0.5107, 10.531], [5.1996, 2.1414, 12.5031], [2.5782, 1.552, 12.6356], [12.2713, -3.2289, 12.5376], [14.9239, -0.4668, 12.5112], [10.5636, -2.1147, 14.4159], [13.246, -1.6022, 14.3865], [14.1623, -4.168, 14.4998], [0.29, -0.1037, 14.6957], [15.8546, -2.1272, 10.4882], [18.476, -1.5845, 10.4953], [8.7629, 3.1879, 10.4641], [6.1152, 0.5067, 10.4918], [10.4715, 2.1387, 12.5601], [7.8334, 1.6089, 12.449], [6.9755, 4.2287, 12.53], [20.1276, -0.5612, 12.4683], [15.8864, -2.013, 14.3997], [18.5198, -1.5219, 14.4196], [8.599, 3.0805, 14.5259], [6.3858, 0.6697, 14.5369], [10.5974, 5.2656, 10.5164], [2.705, -1.563, 10.5253], [14.025, 3.2088, 10.4901], [11.405, 0.5265, 10.5088], [15.7323, 2.1442, 12.4388], [13.0948, 1.5965, 12.5096], [12.3416, 4.2065, 12.5061], [4.4209, -0.4967, 12.4848], [10.565, 4.8786, 14.3426], [2.7244, -1.5721, 14.4295], [14.2755, 3.1484, 14.5128], [11.4676, 0.4687, 14.5098], [5.3427, -2.1252, 10.4938], [7.9742, -1.5582, 10.5013], [8.8074, -4.2005, 10.5065], [16.6626, 0.4876, 10.4874], [10.4554, -5.3515, 12.6134], [18.3329, 1.6073, 12.4366], [7.0456, -3.1617, 12.5114], [9.6582, -0.4863, 12.5158], [5.3697, -1.9882, 14.4062], [7.9869, -1.55, 14.3885], [8.7211, -4.1973, 14.5338], [16.6591, 0.7238, 14.5217], [2.0331, 1.2292, 15.4617]]}}}, "across [100]": {"the hops in one period of r²SCAN's route, each in some orientation and sense": [6, 5, 1, 2], "limiting hop": {"r²SCAN": 6, "PBEsol": 6, "RPBE": 6}, "migration barrier, eV": {"r²SCAN": 0.97, "PBEsol": 0.99, "RPBE": 0.89, "spread": "0.10 eV, or 11% of their mean size"}, "each method's limiting saddle over the plain Ru adatom on (010), eV": {"r²SCAN": 0.89, "PBEsol": 0.75, "RPBE": 0.82}, "activation energy, with its formation, eV": {"r²SCAN": 2.31, "PBEsol": 2.3, "RPBE": 2.11, "spread": "0.20 eV, or 9% of their mean size"}, "rates": {"r²SCAN unstable mode, i THz": 2.4, "r²SCAN Vineyard prefactor from form 1, in the fixed cell, THz": 27.0, "log10 of the passages over one such saddle each way, per second, over the number of defects in the lowest form": {"100 °C": {"r²SCAN": 0.3, "PBEsol": 0.0, "RPBE": 1.4, "spread": 1.4}, "300 °C": {"r²SCAN": 4.9, "PBEsol": 4.7, "RPBE": 5.6, "spread": 0.9}, "400 °C": {"r²SCAN": 6.2, "PBEsol": 6.0, "RPBE": 6.8, "spread": 0.8}}}, "log10 of the defect's own diffusion coefficient at 300 °C, in cm²/s": {"r²SCAN": -9.7, "PBEsol": -9.7, "RPBE": -9.1}, "log10 of δD, in cm³/s": {"100 °C": {"r²SCAN": -39.5, "PBEsol": -39.5, "RPBE": -37.0, "spread": 2.5}, "300 °C": {"r²SCAN": -28.6, "PBEsol": -28.7, "RPBE": -27.0, "spread": 1.7}, "400 °C": {"r²SCAN": -25.6, "PBEsol": -25.7, "RPBE": -24.3, "spread": 1.4}}, "limiting saddle, in r²SCAN": {"moving atoms": [{"element": "Ru", "off the straight line": 0.35, "neighbours": {"Si": "1 at 2.33, 1 at 2.37", "Ru": "2 at 2.42, 1 at 2.83, 1 at 2.94"}, "Bader charge": -0.5}, {"element": "Ru", "off the straight line": 0.43, "neighbours": {"Ru": "1 at 2.42, 1 at 2.46, 1 at 2.47, 1 at 2.65, 1 at 2.77, 1 at 2.99", "Si": "1 at 2.44, 1 at 2.58, 1 at 2.87"}, "Bader charge": -0.21}, {"element": "Si", "off the straight line": 0.14, "neighbours": {"Ru": "2 at 2.32, 2 at 2.44, 1 at 2.52", "Si": "1 at 2.69"}, "Bader charge": 0.59}, {"element": "Ru", "off the straight line": 0.12, "neighbours": {"Si": "1 at 2.33, 1 at 2.43, 1 at 2.87", "Ru": "1 at 2.43, 1 at 2.56, 1 at 2.61, 1 at 2.89, 1 at 2.90"}, "Bader charge": -0.3}], "structure": {"elements, in order": "Si16Ru32Si24Ru49", "positions": [[11.5848, -4.4181, 6.5], [3.6875, 0.7222, 6.5], [14.7395, -2.9737, 8.5027], [12.1071, -0.7222, 8.5027], [6.3199, 2.9737, 6.5], [8.9523, 0.7222, 6.5], [9.4747, 4.4181, 8.5027], [17.372, -0.7222, 8.5027], [11.5848, 2.9737, 6.5], [14.2172, 0.7222, 6.5], [14.7395, 4.4181, 8.5027], [1.5774, -0.7222, 8.5027], [6.3199, -4.4181, 6.5], [19.4821, 0.7222, 6.5], [9.4747, -2.9737, 8.5027], [6.8422, -0.7222, 8.5027], [10.6034, -2.1263, 6.5], [13.2358, -1.5696, 6.5], [14.0409, -4.179, 6.5], [0.8787, 0.4831, 6.5], [5.1912, 2.1263, 8.5027], [2.5587, 1.5696, 8.5027], [12.2834, -3.2127, 8.5027], [14.9158, -0.4831, 8.5027], [15.8683, -2.1263, 6.5], [18.5007, -1.5696, 6.5], [8.776, 3.2127, 6.5], [6.1436, 0.4831, 6.5], [10.456, 2.1263, 8.5027], [7.8236, 1.5696, 8.5027], [7.0185, 4.179, 8.5027], [20.1807, -0.4831, 8.5027], [10.6034, 5.2655, 6.5], [2.7061, -1.5696, 6.5], [14.0409, 3.2127, 6.5], [11.4085, 0.4831, 6.5], [15.7209, 2.1263, 8.5027], [13.0885, 1.5696, 8.5027], [12.2834, 4.179, 8.5027], [4.3861, -0.4831, 8.5027], [5.3385, -2.1263, 6.5], [7.971, -1.5696, 6.5], [8.776, -4.179, 6.5], [16.6733, 0.4831, 6.5], [10.456, -5.2655, 8.5027], [18.3533, 1.5696, 8.5027], [7.0185, -3.2127, 8.5027], [9.651, -0.4831, 8.5027], [11.5572, -4.4398, 10.4348], [3.6658, 0.7305, 10.5283], [14.811, -3.0886, 12.5004], [12.0445, -0.6324, 12.6155], [11.7514, -4.4017, 14.4466], [3.515, 0.5687, 14.6115], [6.3168, 2.9743, 10.4896], [8.948, 0.7137, 10.5068], [9.4841, 4.3791, 12.4604], [17.3504, -0.6956, 12.4939], [6.5106, 2.9403, 14.5682], [8.2171, 0.8858, 14.903], [11.6252, 2.9696, 10.4817], [14.2004, 0.6933, 10.5632], [14.6792, 4.3702, 12.4816], [1.6117, -0.595, 12.5219], [11.5586, 2.9351, 14.5137], [14.7502, 1.065, 14.5501], [6.3366, -4.4039, 10.5132], [19.5017, 0.7124, 10.4957], [9.468, -3.0429, 12.5163], [6.7509, -0.7147, 12.5061], [6.3668, -4.3482, 14.5387], [19.5291, 0.6325, 14.5189], [10.5837, -2.0997, 10.4996], [13.2199, -1.5402, 10.5518], [14.022, -4.192, 10.5089], [0.9061, 0.5042, 10.5033], [5.2247, 2.092, 12.4799], [2.5798, 1.671, 12.599], [12.21, -3.1687, 12.3762], [14.9068, -0.5049, 12.6508], [10.6573, -2.134, 14.3668], [12.7764, -0.142, 14.814], [0.8832, 0.5961, 14.5357], [15.8667, -2.122, 10.5303], [18.5016, -1.564, 10.5167], [8.7538, 3.1813, 10.5009], [6.1247, 0.4849, 10.4895], [10.436, 2.083, 12.4545], [7.8004, 1.5414, 12.5055], [7.0484, 4.1567, 12.519], [20.2409, -0.5021, 12.5078], [16.0484, -2.1161, 14.3912], [18.6153, -1.6516, 14.3573], [8.9506, 3.1719, 14.4907], [5.9723, 0.4635, 14.499], [10.6034, 5.2556, 10.4827], [2.6923, -1.58, 10.5054], [14.0463, 3.1551, 10.5056], [11.4126, 0.4997, 10.5145], [15.7521, 2.1294, 12.5468], [13.0993, 1.5833, 12.5937], [12.2366, 4.1812, 12.502], [4.307, -0.5104, 12.5111], [10.6635, 5.2687, 14.3779], [2.65, -1.5815, 14.4176], [14.0104, 3.3037, 14.5211], [10.5231, 0.7378, 14.6319], [5.3323, -2.1354, 10.5158], [7.9634, -1.5701, 10.4954], [8.7821, -4.1809, 10.4796], [16.6288, 0.504, 10.5167], [10.4699, -5.271, 12.4596], [18.3894, 1.5758, 12.4485], [7.0691, -3.1976, 12.5297], [9.6073, -0.5074, 12.5228], [5.3572, -2.1458, 14.3635], [8.0247, -1.4997, 14.3946], [8.8315, -4.2928, 14.5071], [17.0362, 0.5511, 14.5311], [13.413, -2.4337, 14.387], [14.6469, -4.5354, 14.7805]]}}}}, "for reference, copper's adatom on (111), calculated alike": {"migration barrier, eV": {"r²SCAN": 0.05, "PBEsol": 0.05, "RPBE": 0.05}, "activation energy, with its formation, eV": {"r²SCAN": 0.94, "PBEsol": 0.99, "RPBE": 0.75}}, "doubts": ["Some of these results are doubtful; see the notes after them."], "notes_on_the_results": {"doubts": ["Some of its structures, but not all, have moments on the slab's held underside, and their magnetism lowers them by up to 0.14 eV in r²SCAN. So that much of its energies' differences may not be the defect's own.", "The search found other magnetic states, lower by up to 0.14 eV in r²SCAN. Their energies are used, but their structures weren't relaxed again. r²SCAN tends to overstate metals' magnetism.", "In r²SCAN the Si adatom on (010) forms for under 0.15 eV, so in equilibrium this face wouldn't stay as it was cut."]}, "run_times": ["r²SCAN relaxation of the crystal, and its stresses in each functional, in the DFT code (12 atoms): 157 s on 16 vCPUs (AMD EPYC).", "r²SCAN relaxation of the clean face in the DFT code (30 atoms): 38 s on 16 vCPUs (AMD EPYC).", "r²SCAN relaxation, 4 runs (120 to 121 atoms): 13 to 19 s each on one H100.", "r²SCAN single point, with a search for lower electronic states, in the DFT code, 8 runs (120 to 121 atoms): 62 to 118 s each on one H100.", "PBEsol single point, with a search for lower electronic states, in the DFT code, 9 runs (120 to 121 atoms): 19 to 27 s each on one H100.", "RPBE single point, with a search for lower electronic states, in the DFT code, 6 runs (120 to 121 atoms): 22 to 27 s each on one H100.", "r²SCAN vibrations in the DFT code (120 atoms): 106 s on one H100.", "search for forms and paths on a learned potential (121 atoms): 1,538 s on 16 vCPUs (AMD EPYC).", "r²SCAN single points on proposed structures in the DFT code, 6 runs (121 atoms): 13 to 28 s each on one H100.", "r²SCAN relaxation, 5 runs (121 atoms): 104 to 480 s each on 16 vCPUs (AMD EPYC, Intel Xeon, Intel Xeon 6975P-C, Intel Xeon Platinum 8488C).", "r²SCAN climbing-image elastic band in the DFT code, 4 runs (121 atoms): 36 to 78 s each on one H100.", "r²SCAN climbing-image elastic band in the DFT code, 4 runs (121 atoms): 959 to 1,364 s each on 16 vCPUs (AMD EPYC, Intel Xeon, Intel Xeon 6975P-C).", "r²SCAN single point, with a search for lower electronic states, in the DFT code, 6 runs (121 atoms): 1,321 to 4,340 s each on 16 vCPUs (AMD EPYC, AMD EPYC 9755, Intel Xeon 6975P-C).", "PBEsol single point, with a search for lower electronic states, in the DFT code, 5 runs (121 atoms): 431 to 601 s each on 16 vCPUs (AMD EPYC 9755, Intel Xeon 6975P-C).", "RPBE single point, with a search for lower electronic states, in the DFT code, 8 runs (121 atoms): 323 to 1,262 s each on 16 vCPUs (AMD EPYC 9755, AMD EPYC 9R45, Intel Xeon, Intel Xeon 6975P-C).", "r²SCAN vibrations, for some of the atoms, in the DFT code, 12 runs (121 atoms): 153 to 181 s each on one H100.", "r²SCAN vibrations, for some of the atoms, in the DFT code, 3 runs (121 atoms): 7,486 to 8,962 s each on 16 vCPUs (AMD EPYC, Intel Xeon).", "search for forms and paths on a learned potential (121 atoms): 1,267 s on 32 vCPUs (Intel Xeon)."]}